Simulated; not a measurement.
{"formula": "CdC4N2H4Cl2", "space_group": "C2/m", "property": "electronic permittivity and Born charges", "method": {"name": "HSE06 perturbation theory, with the ions held, on the structure from r²SCAN+rVV10", "program": "dft", "known_error": "In our tests of HSE06 on 19 crystals without moments, the electronic permittivity was typically 2% from the measured one, and at worst 35% too low, but no tested crystal was molecular or hydrogen-bonded."}, "notes": ["The indices and the reflectance, at normal incidence, hold well below the gap and above the vibrations, and the polarisability is by Clausius and Mossotti's relation. A single permittivity is a mean over directions, and the single index and the reflectance follow from the mean electronic permittivity. The principal indices are listed lowest first, and the birefringence is their spread.", "Tensors have x along a and y in the plane of a and b, and a Born tensor is that of the atom at its site's listed position, with a row for each direction of the field.", "The structure's stability wasn't tested in HSE06.", "The remaining notes are on the crystal's structure and ground state.", "The gap in r²SCAN+rVV10 is typically 20 to 30% too narrow, by our tests."], "structure": {"cell": {"a": 11.722, "b": 7.524, "c": 3.725, "beta": 94.37}, "sites": [["Cd", "2a", 0, 0, 0], ["C", "8j", 0.0912, 0.4078, 0.9104], ["N", "4g", 0, 0.3164, 0], ["H", "8j", 0.1647, 0.3332, 0.8348], ["Cl", "4i", 0.1578, 0, 0.537]], "relaxed_in": "r²SCAN+rVV10", "starting_structure": "a measured one from the Crystallography Open Database"}, "values": {"electronic_permittivity": 3.03, "refractive_index": 1.74, "principal_refractive_indices": [1.641, 1.766, 1.807], "birefringence": 0.166, "reflectance_below_the_gap": 0.073, "electronic_polarisability_Å3_per_formula_unit": 15.8, "electronic_permittivity_tensor": [[3.21, 0, -0.17], [0, 3.12, 0], [-0.17, 0, 2.75]], "born_charges_e": [{"site": "Cd", "mean": 2.45, "tensor": [[2.09, 0, -0.04], [0, 2.61, 0], [-0.04, 0, 2.66]]}, {"site": "C", "mean": 0.04, "tensor": [[-0.01, -0.82, 0.06], [0.13, 0.02, -0.07], [0.05, 0.19, 0.11]]}, {"site": "N", "mean": -0.46, "tensor": [[-0.03, 0, -0.11], [0, -0.89, 0], [-0.08, 0, -0.46]]}, {"site": "H", "mean": 0.18, "tensor": [[0.16, 0.09, -0.01], [-0.01, 0.21, 0.03], [-0.02, 0.03, 0.17]]}, {"site": "Cl", "mean": -1.21, "tensor": [[-1.33, 0, 0.02], [0, -0.89, 0], [0.03, 0, -1.42]]}]}, "ground_state": {"method": "r²SCAN+rVV10", "program": "dft", "energy_above_hull_meV_per_atom": 196, "magnetic_order": "none"}, "notes_on_the_results": {"notes": ["Light that passes straight through the layers has indices of 1.662 and 1.766, which differ by 0.104."]}, "run_times": {"this_property": ["HSE06 single point (13 atoms, 18 k-points): 7 s on 16 vCPUs (AMD EPYC).", "HSE06 DFPT permittivity and Born charges with their ground state (13 atoms, 18 k-points, further k-points of its own for the field's response): 34 s on 16 vCPUs (AMD EPYC).", "Together these used 11 vCPU-minutes."]}}